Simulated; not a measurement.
{"formula": "GaAlAs2", "space_group": "P-4m2", "property": "a dopant's or impurity's charge states, levels and formation energy", "of": {"defect": "Sb on Al's site"}, "series": ["Guests on Al's site in GaAlAs2 (P-4m2)", "Sb on Al's site in different crystals"], "results": {"r²SCAN": {"method": {"name": "r²SCAN supercell at one k-point, searched from several starting structures in PBEsol, corrected for its size, and set against HSE06's band edges, with the energies of the states that are stable or nearly so from a larger supercell of 96 atoms at four k-points", "program": "VASP 6.6.1 for the supercells and the alignment of the band edges, and our DFT code for the host's permittivities, gap in HSE06 and competing phases, with our own scripts for the search, the relaxations and the size correction", "known_error": "As it's run here, against 16 measured levels of s and p elements on a site (12 in Si or Ge), this method was 0.09 eV off on average, or 7% of the gap (34% at worst), where guessing mid-gap is 31% off. That passed our mark. It gave no value for 2 more. The tests of the method as it's run here weren't blind: the calculation, and our rules for which values count, were refined after results on those cases had been seen, though nothing was fitted to them. Formation energies were checked only for 8 interstitial 3d metals in Si, and were 0.43 eV (16%) from measured ones on average, and mostly too low.", "formation_energies": "They are VASP's, all raised by 0.01 eV, which is our DFT code's difference from it on single points at a charge of +1, each with its own elements. That is because VASP's PAW files here are lighter."}, "values": {"host_band_gap_in_HSE06_eV": 1.85, "stable_charges": [2, 1, 0], "transition_levels": [{"charges": "+2/+1", "above_valence_band_eV": 0.83, "below_conduction_band_eV": 1.02}, {"charges": "+1/0", "above_valence_band_eV": 1.29, "below_conduction_band_eV": 0.55}], "formation_energy_with_fermi_level_at_valence_band_top_eV": {"+2": -0.14, "+1": 0.69, "0": 1.98, "-1": 3.93, "-2": 6.11}, "formation_energy_with_fermi_level_in_mid_gap_eV": 1.61, "growth_for_these_energies": {"favours_the_defect": "most", "chemical_potentials_from_elements_at_0_K_eV": {"Sb": 0.0, "Al": -1.25}, "in_equilibrium_with": ["elemental As", "elemental Sb", "solid AlAs from the Materials Project"]}, "unpaired_electrons": {"+2": 0, "+1": 1, "0": 0}, "capture_of_a_carrier": {"check_of_the_relaxation_energy": {"method": "r²SCAN in VASP, on its own structures, corrected for each cell's size", "in_the_first_supercell_at_one_k_point_eV": 0.2, "in_96_atoms_with_four_k_points_eV": 0.19}, "charge_before": 2, "captures": "electron", "zero_phonon_line_eV": 1.02, "relaxation_energy_eV": 0.2, "mean_phonon_energy_meV": 27, "huang_rhys_factor": 7.2, "classical_barrier_to_nonradiative_capture_eV": 0.84, "emission_peak_if_radiative_eV": 0.82, "emission_width_at_300_K_eV": 0.25}}, "bader_charges": {"method": "Bader's partition of r²SCAN's density in our DFT code, on VASP's structures and spins, in units of e. They are usually much smaller than formal charges.", "by_the_cell's_charge": {"+2": {"guest": 0.6, "atom_that_it_replaces": 2.11, "nearest_neighbours": [{"element": "As", "count": 4, "mean_charge": -0.87, "in_the_perfect_crystal": -1.45}]}, "+1": {"guest": 0.6, "atom_that_it_replaces": 2.11, "nearest_neighbours": [{"element": "As", "count": 4, "mean_charge": -0.98, "in_the_perfect_crystal": -1.45}]}, "0": {"guest": 0.6, "atom_that_it_replaces": 2.11, "nearest_neighbours": [{"element": "As", "count": 4, "mean_charge": -1.09, "in_the_perfect_crystal": -1.45}]}}}, "second_code": {"method": "Our DFT code repeated the stable states in r²SCAN as single points on VASP's structures and spins, with its own PAW files and its own energies of the elements. It then searched each for a lower electronic state, with the spin free and the atoms held. The structures, the band edges, any change in a larger supercell and any hydrogen-like estimate are taken from the first calculation, so those aren't checked.", "levels_above_valence_band": {"(+2/+1)": {"VASP_eV": 0.83, "dft_eV": 0.84, "difference_as_percent_of_the_gap": 0.8}, "(+1/0)": {"VASP_eV": 1.29, "dft_eV": 1.3, "difference_as_percent_of_the_gap": 0.3}}, "formation_energy_from_the_elements_in_mid_gap": {"VASP_eV": 2.84, "dft_eV": 2.86, "difference_as_percent": 0.5}, "search_by_charge": {"+2": "It found no state more than 0.05 eV lower.", "+1": "It found no state more than 0.05 eV lower.", "0": "It found no state more than 0.05 eV lower."}}, "g0w0": {"method": "Our DFT code ran G₀W₀ from r²SCAN, without spin–orbit coupling, on the host's own cell, with a k-mesh of 4×4×3, and on the defect's closed shells, with the supercell's 48 sites and one k-point. A closed shell's quasiparticle gives the level with the atoms held, and our own code corrects that for the cell's size, taking its charge as a point. VASP's energy of the relaxation that follows is added where an electron leaves, and subtracted where one arrives. A level that takes several electrons at once is the mean of its steps. These levels weren't converged in the cell's size or checked against measurements, and a d or f level can depend strongly on the functional from which G₀W₀ starts.", "host's_gap_eV": 2.04, "levels": {"(+2/+1)": {"r²SCAN's_level_as_percent_of_HSE06's_gap": 45, "G₀W₀'s_level_above_its_valence_band_eV": 0.94, "as_percent_of_its_gap": 46, "steps": [{"from_charge": 2, "to_charge": 1, "G₀W₀'s_level_with_the_atoms_held_eV": 1.12, "r²SCAN's_relaxation_energy_eV": 0.2, "change_in_a_larger_supercell_eV": 0.02}]}, "(+1/0)": {"r²SCAN's_level_as_percent_of_HSE06's_gap": 70, "G₀W₀'s_level_above_its_valence_band_eV": 1.39, "as_percent_of_its_gap": 68, "steps": [{"from_charge": 0, "to_charge": 1, "G₀W₀'s_level_with_the_atoms_held_eV": 1.16, "r²SCAN's_relaxation_energy_eV": 0.21, "change_in_a_larger_supercell_eV": 0.03}]}}}}, "HSE06": {"method": {"name": "HSE06 supercell at one k-point, with the atoms relaxed from where r²SCAN left them after a search in PBEsol, and corrected for its size, with r²SCAN's changes of energy in a larger supercell of 96 atoms at four k-points", "program": "Our DFT code, after the semilocal runs in VASP 6.6.1, with our own scripts for the search, the relaxations and the size correction", "known_error": "As it's run here, against 18 measured levels of s and p elements on a site (13 in Si or Ge), this method was 0.08 eV off on average, or 9% of the gap (36% at worst), and mostly too high, where guessing mid-gap is 32% off. That passed our mark. The tests of the method as it's run here weren't blind: the calculation, and our rules for which values count, were refined after results on those cases had been seen, though nothing was fitted to them."}, "values": {"host_band_gap_eV": 1.85, "stable_charges": [2, 1, 0], "transition_levels": [{"charges": "+2/+1", "above_valence_band_eV": 0.93, "below_conduction_band_eV": 0.91}, {"charges": "+1/0", "above_valence_band_eV": 1.33, "below_conduction_band_eV": 0.52}]}}, "DD-RSH-CAM": {"method": {"name": "DD-RSH-CAM supercell at one k-point, with the atoms relaxed from where r²SCAN left them after a search in PBEsol, and corrected for its size, with r²SCAN's changes of energy in a larger supercell of 96 atoms at four k-points", "program": "Our DFT code, after the semilocal runs in VASP 6.6.1, with our own scripts for the search, the relaxations and the size correction", "known_error": "As it's run here, against 16 measured levels of s and p elements on a site (13 in Si or Ge), this method was 0.10 eV off on average, or 10% of the gap (42% at worst), and mostly too high, where guessing mid-gap is 31% off. That passed our mark. It gave no value for 2 more. The tests of the method as it's run here weren't blind: the calculation, and our rules for which values count, were refined after results on those cases had been seen, though nothing was fitted to them."}, "values": {"host_band_gap_eV": 2.01, "stable_charges": [2, 1, 0, -1], "transition_levels": [{"charges": "+2/+1", "above_valence_band_eV": 0.99, "below_conduction_band_eV": 1.02}, {"charges": "+1/0", "above_valence_band_eV": 1.36, "below_conduction_band_eV": 0.65}, {"charges": "0/-1", "above_valence_band_eV": 2.0, "below_conduction_band_eV": 0.01}], "capture_of_a_carrier": {"check_of_the_relaxation_energy": {"method": "r²SCAN in VASP, on its own structures, corrected for each cell's size", "in_the_first_supercell_at_one_k_point_eV": 0.2, "in_96_atoms_with_four_k_points_eV": 0.19}, "charge_before": 2, "captures": "electron", "zero_phonon_line_eV": 1.02, "relaxation_energy_eV": 0.22, "mean_phonon_energy_meV": 28, "huang_rhys_factor": 7.7, "classical_barrier_to_nonradiative_capture_eV": 0.75, "emission_peak_if_radiative_eV": 0.81, "emission_width_at_300_K_eV": 0.26}}}}, "formation_energy_from_the_elements_in_mid_gap": {"about": "The guest comes from its element at 0 K, and any atom that it replaces returns to its own, so no compound limits their chemical potentials. The Fermi level is in the middle of HSE06's gap, and each method has its own lowest charge there. The elements have r²SCAN's structures and magnetic orders in each method, but for weak moments and moves worth under 0.05 eV, and any change that r²SCAN found in a larger supercell is added in each. Unless it's noted otherwise, the r²SCAN and rev-vdW-DF2 values are VASP's, shifted by our DFT code's difference from it on single points in r²SCAN. The HSE06 value comes from the same code and supercells as its levels, with no dispersion forces. The rev-vdW-DF2 value comes from single points in VASP on r²SCAN's structures and spins, at each charge within 0.5 eV of the lowest in r²SCAN. HSE06's and rev-vdW-DF2's formation energies haven't been checked against measurements. The charge in mid-gap is +1 in r²SCAN, +2 in HSE06, +1 in rev-vdW-DF2.", "r²SCAN": {"program": "VASP, shifted towards our DFT code", "charge": 1, "energy_eV": 2.86}, "HSE06": {"program": "our DFT code", "charge": 2, "energy_eV": 2.88, "by_charge_with_fermi_level_at_valence_band_top_eV": {"+2": 1.03, "+1": 1.97, "0": 3.29}}, "rev-vdW-DF2": {"program": "VASP, shifted towards our DFT code", "charge": 1, "energy_eV": 2.74}, "agreement": {"on_the_sign": "they agree", "spread_eV": 0.14, "spread_as_percent_of_the_mean_size": 5}}, "explaining_quantities": {"about": "These are for the first supercell, and the charges that came out stable, except those whose energy is only an estimate. Each functional relaxes from the last one's structure, and stops once it's predicted to gain under 8 meV more (16 in r²SCAN, after its first step), so distances may be a few hundredths of an Å off its own minimum, or still the last one's. One k-point can split bonds that should be equal, by as much as 6% for a soft centre in a narrow gap, and so a splitting of that size doesn't show a real distortion. A guest's move off its site may be false too. Orbitals are Kohn–Sham ones at the supercell's one k-point, which misses the band edges, and count from that functional's own valence-band top with no correction for the cell's charge, so they aren't transition levels. The nearest atoms needn't all be bonded.", "host_band_edges_on_r²SCAN's_structure_with_the_mean_potentials_aligned": {"r²SCAN": {"valence_band_top_eV": 0.0, "conduction_band_bottom_eV": 1.45}, "HSE06": {"valence_band_top_eV": -0.2, "conduction_band_bottom_eV": 1.65}}, "host_static_permittivity_in_r²SCAN_principal_values": [11.8, 11.8, 11.8], "r²SCAN": {"moments_and_shares": "within VASP's atomic spheres", "nearest_atoms_of_the_replaced_atom_Å": {"As": [2.45, 2.45, 2.46, 2.45]}, "by_charge": {"+2": {"no_atom_moved_in_this_functional": true, "nearest_atoms_Å": {"As": [2.61, 2.61, 2.62, 2.62]}, "guest_off_its_site_Å": 0.02, "largest_move_of_a_host_atom_Å": 0.17, "the_cell's_moment_μB": 0, "highest_filled_orbital": {"eV": -0.26, "percent_on_the_guest": 0}, "lowest_empty_orbital": {"eV": 1.12, "percent_on_the_guest": 22}}, "+1": {"no_atom_moved_in_this_functional": true, "nearest_atoms_Å": {"As": [2.68, 2.68, 2.68, 2.68]}, "guest_off_its_site_Å": 0.04, "largest_move_of_a_host_atom_Å": 0.24, "the_cell's_moment_μB": 1, "moment_on_the_guest_μB": 0.09, "highest_filled_orbital": {"eV": 0.9, "percent_on_the_guest": 22}, "lowest_empty_orbital": {"eV": 1.3, "percent_on_the_guest": 22}}, "0": {"no_atom_moved_in_this_functional": true, "nearest_atoms_Å": {"As": [2.69, 2.73, 2.73, 2.75]}, "guest_off_its_site_Å": 0.26, "largest_move_of_a_host_atom_Å": 0.38, "the_cell's_moment_μB": 0, "highest_filled_orbital": {"eV": 1.05, "percent_on_the_guest": 20}, "lowest_empty_orbital": {"eV": 1.99, "percent_on_the_guest": 20}}}}, "HSE06": {"moments_and_shares": "Hirshfeld's and Voronoi's, in our DFT code", "nearest_atoms_of_the_replaced_atom_Å": {"As": [2.45, 2.45, 2.46, 2.45]}, "by_charge": {"+2": {"nearest_atoms_Å": {"As": [2.59, 2.59, 2.59, 2.59]}, "guest_off_its_site_Å": 0.01, "largest_move_of_a_host_atom_Å": 0.15, "the_cell's_moment_μB": 0, "highest_filled_orbital": {"eV": -0.3, "percent_on_the_guest": 1}, "lowest_empty_orbital": {"eV": 1.61, "percent_on_the_guest": 14}}, "+1": {"no_atom_moved_in_this_functional": true, "nearest_atoms_Å": {"As": [2.68, 2.68, 2.68, 2.68]}, "guest_off_its_site_Å": 0.04, "largest_move_of_a_host_atom_Å": 0.24, "the_cell's_moment_μB": 1, "moment_on_the_guest_μB": 0.09, "highest_filled_orbital": {"eV": 1.02, "percent_on_the_guest": 13}, "lowest_empty_orbital": {"eV": 1.68, "percent_on_the_guest": 13}}, "0": {"no_atom_moved_in_this_functional": true, "nearest_atoms_Å": {"As": [2.69, 2.73, 2.73, 2.75]}, "guest_off_its_site_Å": 0.26, "largest_move_of_a_host_atom_Å": 0.38, "the_cell's_moment_μB": 0, "highest_filled_orbital": {"eV": 1.11, "percent_on_the_guest": 13}, "lowest_empty_orbital": {"eV": 2.36, "percent_on_the_guest": 16}}}}, "DD-RSH-CAM": {"moments_and_shares": "Hirshfeld's and Voronoi's, in our DFT code", "nearest_atoms_of_the_replaced_atom_Å": {"As": [2.45, 2.45, 2.45, 2.45]}, "by_charge": {"+2": {"nearest_atoms_Å": {"As": [2.59, 2.59, 2.59, 2.6]}, "guest_off_its_site_Å": 0.01, "largest_move_of_a_host_atom_Å": 0.15, "the_cell's_moment_μB": 0, "highest_filled_orbital": {"eV": -0.3, "percent_on_the_guest": 1}, "lowest_empty_orbital": {"eV": 1.71, "percent_on_the_guest": 14}}, "+1": {"no_atom_moved_in_this_functional": true, "nearest_atoms_Å": {"As": [2.67, 2.68, 2.68, 2.68]}, "guest_off_its_site_Å": 0.04, "largest_move_of_a_host_atom_Å": 0.24, "the_cell's_moment_μB": 1, "moment_on_the_guest_μB": 0.1, "highest_filled_orbital": {"eV": 1.03, "percent_on_the_guest": 13}, "lowest_empty_orbital": {"eV": 1.79, "percent_on_the_guest": 12}}, "0": {"nearest_atoms_Å": {"As": [2.69, 2.72, 2.74, 2.74]}, "guest_off_its_site_Å": 0.27, "largest_move_of_a_host_atom_Å": 0.39, "the_cell's_moment_μB": 0, "highest_filled_orbital": {"eV": 1.09, "percent_on_the_guest": 13}, "lowest_empty_orbital": {"eV": 2.44, "percent_on_the_guest": 15}}, "-1": {"nearest_atoms_Å": {"As": [2.67, 2.69, 2.69, 3.13], "Al": [3.14]}, "guest_off_its_site_Å": 0.95, "largest_move_of_a_host_atom_Å": 0.48, "the_cell's_moment_μB": 1, "moment_on_the_guest_μB": 0.31, "highest_filled_orbital": {"eV": 1.46, "percent_on_the_guest": 25}, "lowest_empty_orbital": {"eV": 2.29, "percent_on_the_guest": 24}}}}}, "structure": {"host": {"relaxed_in": "r²SCAN", "relaxed_by": "our DFT code", "cell": {"a": 4.014, "c": 5.669}, "sites": [["Ga", "1a", 0, 0, 0], ["Al", "1c", 0.5, 0.5, 0.5], ["As", "2g", 0, 0.5, 0.2507]], "starting_structure": "an ordered model of a disordered alloy, made by putting other elements into a structure from the Materials Project or the Crystallography Open Database and relaxing it with the learned potential PET-OMat"}, "defect_in_r²SCAN": {"supercell_vectors_Å": [[-4.014, -8.028, -5.669], [4.014, -8.028, 5.669], [-8.028, 4.014, 5.669]], "the_16_nearest_atoms_from_the_guest_by_charge_Å": {"+2": [["As", 0.0, 2.12, 1.52], ["As", -0.01, -2.12, 1.53], ["As", -2.14, 0.0, -1.51], ["As", 2.14, 0.01, -1.51], ["Ga", 1.99, -2.08, -2.86], ["Al", -0.01, -4.05, -0.03], ["Al", 4.07, 0.0, 0.07], ["Al", 0.01, 4.07, -0.03], ["Al", -4.07, 0.0, 0.06], ["Ga", -2.0, -2.07, -2.88], ["Ga", 2.08, -1.98, 2.89], ["Ga", 2.0, 2.09, -2.87], ["Ga", -2.0, 2.08, -2.88], ["Ga", 2.08, 1.98, 2.89], ["Ga", -2.08, 2.0, 2.89], ["Ga", -2.09, -1.99, 2.9]], "+1": [["As", -2.17, -0.01, -1.56], ["As", -0.05, -2.2, 1.53], ["As", -0.04, 2.2, 1.53], ["As", 2.16, 0.0, -1.6], ["Al", 4.02, 0.01, 0.01], ["Ga", 2.02, -2.01, 2.86], ["Ga", 2.02, 2.02, 2.87], ["Al", -0.03, -4.06, -0.04], ["Al", -0.03, 4.06, -0.05], ["Ga", 1.98, -2.07, -2.91], ["Al", -4.08, -0.01, -0.01], ["Ga", -2.1, 2.02, 2.87], ["Ga", 1.98, 2.07, -2.92], ["Ga", -2.11, -2.02, 2.87], ["Ga", -2.04, 2.05, -2.9], ["Ga", -2.04, -2.06, -2.91]], "0": [["As", -2.19, 0.0, -1.56], ["As", -0.3, 2.31, 1.43], ["As", 2.02, 0.04, -1.84], ["As", -0.33, -2.3, 1.47], ["Al", 3.78, 0.04, -0.14], ["Ga", 1.75, -2.03, 2.73], ["Ga", 1.76, 2.08, 2.73], ["Ga", 1.79, -2.05, -3.06], ["Al", -0.22, -4.09, -0.1], ["Al", -0.22, 4.11, -0.13], ["Ga", -2.3, 2.07, 2.77], ["Ga", 1.81, 2.1, -3.09], ["Ga", -2.33, -2.04, 2.81], ["Al", -4.19, -0.01, -0.13], ["Ga", -2.2, 2.04, -2.95], ["Ga", -2.21, -2.03, -2.96]]}}}, "notes": {"on all the methods": ["Charges from +2 to −4 were calculated, in a supercell of 48 atoms whose images lie 10.6 Å apart. There, at one mean-value k-point, away from Γ, VASP relaxed 74 defect structures with PBEsol, and then, with r²SCAN, the best at each charge that the defect held. A relaxation stops, often at its first step in the second functional, once it is predicted to gain under 4 meV more in the first or 8 meV in the second (16 after its first step), and that gain is counted. One that runs out of steps may have up to 50 meV left. The size correction (after Kumagai and Oba) uses a static permittivity of 11.8. Of the structures in PBEsol, 36 began from random distortions, at charges of +2, +1, 0, −1 and −2. Where PBEsol left other forms near the best there, the lowest few were relaxed in r²SCAN too. Last, nine in PBEsol began from the best structure of a nearby charge. That stage found no clearly lower state that is counted. Since the first supercell's size can decide between close structures, one more of them, at a charge of 0, was relaxed in r²SCAN in a larger one too. No clearly lower state came of that.", "Only the nearest neighbours are listed, so longer bonds may be left out.", "Every value leaves out spin–orbit coupling, which in r²SCAN narrows the host's gap by 0.10 eV (7%).", "The host was relaxed with its symmetry kept. On a coarser k-mesh that both codes took, VASP's gap with the supercell's PAW files differs from our DFT code's in HSE06 by −0.003 eV (−0.2%), and in DD-RSH-CAM by −0.003 eV (−0.2%).", "DD-RSH-CAM's share of exact exchange comes from the electronic permittivity in r²SCAN, and wasn't made self-consistent. Fitted to the screening in the random-phase approximation on r²SCAN's bands, its inverse range is 1.20 Å⁻¹.", "The search can still miss a lower structure. In 91 settled defects of a random sample, twelve further random starting structures at each charge that they held lowered the least energy at some Fermi level by over 0.1 eV in 11, in r²SCAN's first supercell. The median of those falls was 0.4 eV (17% of the gap), and the largest 1.9 eV. Counting unstable charges too, 27 of 424 states fell by over 0.1 eV. This record's values include no such further random structures.", "To scale any error here, 0.1 eV is 5.4% of this crystal's gap in HSE06. The tests and other runs of ours that the methods' notes cite mostly used earlier builds of the programs."], "on r²SCAN": ["Aligned by the mean electrostatic potential, HSE06's valence-band top lies 0.20 eV below r²SCAN's, and its conduction-band bottom 0.19 eV above r²SCAN's, whose gap is 1.45 eV with the supercell's settings. Unless it is said below, a deep level stays put while those edges move, so its depth changes by that edge's shift.", "With r²SCAN, VASP also relaxed the states that are stable or nearly so in a larger supercell, of 96 atoms whose images lie 13.9 Å apart, and corrected them likewise. That changed their energies by −0.04 eV at +2, −0.02 eV at +1, +0.01 eV at 0 and +0.04 eV at −1. In that cell they and the perfect crystal were last relaxed with four k-points in place of one, which by itself changed their energies by up to 0.05 eV. The results include those changes, while the structures and the relaxation that follows a capture are the first cell's. Any other charge takes the change of the nearest one that was repeated. Counting from the valence-band top, the first cell alone gave (+2/+1) at 0.81 eV; (+1/0) at 1.26 eV.", "No negative state was found to be stable in the gap (though the crossing (0/−1) lies only 0.10 eV inside the conduction band).", "At a charge of +2, it has 4 As at 2.62 Å, where Al had 4 As at 2.45 Å. At a charge of +1, with one unpaired electron and 85% of the atoms' spin on four As and one Sb, it has 4 As at 2.68 Å, where Al had 4 As at 2.45 Å. At a charge of 0, it has 4 As at 2.69 to 2.75 Å, where Al had 4 As at 2.45 Å, and lies 0.3 Å off the site.", "At a charge of −2 it or the atoms near it can rearrange, but the best such structure that was found misses being stable by 0.44 eV where it comes nearest: it has 4 As at 2.73 to 3.27 Å and 1 Al at 2.81 Å, where Al had 4 As at 2.45 Å, and lies 1.0 Å off the site, and one As atom has moved 1.1 Å away from the defect's site.", "These energies put the crystal 4 meV per atom above its competing phases of other formulas, which is within the functional's error, so it is taken as level with them, which narrows the chemical potentials' range or fixes them.", "At a charge of +2 the defect can capture an electron from the conduction-band bottom, which frees 1.02 eV. The atoms then move, by 1.9 amu^½ Å in mass-weighted distance, and give 0.20 eV to phonons, so the emission peaks at 0.82 eV. Of that relaxation, 0.03 eV is the correction for the cell's size, mostly for the ions' polarisation beyond it. The motion and its forces are only those within the cell. By the forces that set off that motion, the phonons' mean energy is 27 meV, and so the Huang–Rhys factor is 7.2. That makes the band 0.17 eV wide at half its height in the cold, and 0.25 eV at 300 K. The two states' parabolas cross 0.84 eV up, which is the classical barrier to capture without light. Any error in HSE06's gap passes into these energies. Stiff modes rule the phonons' mean energy, so the Huang–Rhys factor is a lower bound. In our tests of an earlier version of this method in GaN, emission peaks were 0.15 to 0.9 eV too low, or 4 to 26% of its gap.", "With the Fermi level at the valence-band top, the formation energy is 8.62 eV at a charge of −3 and 11.30 eV at −4. By these runs those charges are never stable, and in a larger cell the defect may not keep them.", "With the Fermi level less than 0.07 eV above the valence-band top its energy is below zero, so it would form until it had pushed the Fermi level back.", "The chemical potentials rest on energies at 0 K in r²SCAN, by our DFT code, of the elements, the host and any competing phases, each relaxed within its symmetry and searched for lower magnetic states in small cells. Those phases were picked from lists of known and predicted crystals by earlier calculations and learned potentials' estimates, so one may have been missed. Unmeasured cells that seem to be only the host with a little of the guest weren't counted."], "on HSE06": ["Our DFT code then relaxed the perfect cell and seven of the defect's structures in HSE06, on the same lattice. The perfect cell's atoms hardly moved. The valence-band top and the gap of 1.85 eV are HSE06's by our DFT code for the crystal's own cell, whose atoms were relaxed likewise, but on a k-mesh and with its symmetry kept. That hardly changed the gap.", "At each structure's end our DFT code searched for a lower electronic state, with the net spin free. The atoms were held in that search, so it can miss a state that is lower only once they have moved. For the states that count it found none more than 0.03 eV lower.", "With r²SCAN, VASP also relaxed the states that are stable or nearly so in a larger supercell, of 96 atoms whose images lie 13.9 Å apart, and corrected them likewise. That changed their energies by −0.04 eV at +2, −0.02 eV at +1, +0.01 eV at 0 and +0.04 eV at −1. In that cell they and the perfect crystal were last relaxed with four k-points in place of one, which by itself changed their energies by up to 0.05 eV. HSE06 wasn't run in that cell, and its energies at those charges are given the same changes. Any other charge takes the change of the nearest one that was repeated.", "As the Fermi level rises through the gap, the defect's charge goes from +2 to +1, then 0. (+2/+1) lies 0.93 eV above the valence-band top and 0.91 eV below the conduction-band bottom. (+1/0) lies 1.33 eV above the valence-band top and 0.52 eV below the conduction-band bottom. No negative state was found to be stable in the gap (though the crossing (0/−1) lies only 0.11 eV inside the conduction band).", "Counting from the valence-band top, the study from r²SCAN's energies, in the same gap, has (+2/+1) at 0.83 eV; (+1/0) at 1.29 eV.", "At a charge of +2, it has 4 As at 2.59 Å, where Al had 4 As at 2.45 Å. At a charge of +1, with one unpaired electron and 68% of the atoms' spin on four As and one Sb, it has 4 As at 2.68 Å, where Al had 4 As at 2.45 Å. At a charge of 0, it has 4 As at 2.69 to 2.75 Å, where Al had 4 As at 2.45 Å, and lies 0.3 Å off the site.", "At a charge of −2 it can rearrange, but the best such structure that was found misses being stable by 0.40 eV where it comes nearest: it has 4 As at 2.70 to 3.21 Å and 1 Al at 2.81 Å, where Al had 4 As at 2.45 Å, and lies 1.0 Å off the site, and one As atom has moved 1.1 Å away from the defect's site.", "The defect's own relaxation in HSE06 gained 0.01 eV at +2, 0.00 eV at +1, 0.00 eV at 0, 0.01 eV at −1, 0.01 eV at −2, 0.02 eV at −3 and 0.01 eV at −4.", "At a charge of +1 the defect can capture a hole from the valence-band top, which frees 0.93 eV. The atoms then move, by 2.1 amu^½ Å in mass-weighted distance, and give 0.23 eV to phonons, so the emission peaks at 0.71 eV. Of that relaxation, 0.04 eV is the correction for the cell's size, mostly for the ions' polarisation beyond it. The motion and its forces are only those within the cell. By the forces that set off that motion, the phonons' mean energy is 27 meV, and so the Huang–Rhys factor is 8.4. That makes the band 0.18 eV wide at half its height in the cold, and 0.27 eV at 300 K. The two states' parabolas cross 0.55 eV up, which is the classical barrier to capture without light. Any error in HSE06's gap passes into these energies. Stiff modes rule the phonons' mean energy, so the Huang–Rhys factor is a lower bound. This hybrid's light, as it's calculated here, wasn't checked against measurement."], "on DD-RSH-CAM": ["Our DFT code then relaxed the perfect cell and seven of the defect's structures in DD-RSH-CAM, on the same lattice. The perfect cell's atoms moved by up to 0.01 Å, which gained 0.01 eV, and the defect's structures were given the same moves beforehand. The valence-band top and the gap of 2.01 eV are DD-RSH-CAM's by our DFT code for the crystal's own cell, whose atoms were relaxed likewise, but on a k-mesh and with its symmetry kept. That narrowed the gap by 0.01 eV. DD-RSH-CAM's share of exact exchange falls from 100% at short range to 10% at long range, which is the inverse of the crystal's electronic permittivity, and is half way between at 0.4 Å.", "At each structure's end our DFT code searched for a lower electronic state, with the net spin free. The atoms were held in that search, so it can miss a state that is lower only once they have moved. For the states that count it found none more than 0.03 eV lower.", "With r²SCAN, VASP also relaxed the states that are stable or nearly so in a larger supercell, of 96 atoms whose images lie 13.9 Å apart, and corrected them likewise. That changed their energies by −0.04 eV at +2, −0.02 eV at +1, +0.01 eV at 0 and +0.04 eV at −1. In that cell they and the perfect crystal were last relaxed with four k-points in place of one, which by itself changed their energies by up to 0.05 eV. DD-RSH-CAM wasn't run in that cell, and its energies at those charges are given the same changes. Any other charge takes the change of the nearest one that was repeated.", "As the Fermi level rises through the gap, the defect's charge goes from +2 to +1, then 0, then −1. (+2/+1) lies 0.99 eV above the valence-band top and 1.02 eV below the conduction-band bottom. (+1/0) lies 1.36 eV above the valence-band top and 0.65 eV below the conduction-band bottom. (0/−1) lies 2.00 eV above the valence-band top and 0.01 eV below the conduction-band bottom.", "Counting from the valence-band top, the study from r²SCAN's energies, in HSE06's gap of 1.8 eV, has (+2/+1) at 0.83 eV; (+1/0) at 1.29 eV. That puts (+2/+1) 1.02 eV and (+1/0) 0.55 eV below HSE06's conduction-band bottom.", "At a charge of +2, it has 4 As at 2.59 Å, where Al had 4 As at 2.45 Å. At a charge of +1, with one unpaired electron and 67% of the atoms' spin on four As and one Sb, it has 4 As at 2.68 Å, where Al had 4 As at 2.45 Å. At a charge of 0, it has 4 As at 2.69 to 2.74 Å, where Al had 4 As at 2.45 Å, and lies 0.3 Å off the site. At a charge of −1, with one unpaired electron and 31% of the atoms' spin on one Sb, it has 4 As at 2.67 to 3.13 Å and 1 Al at 3.14 Å, where Al had 4 As at 2.45 Å, and lies 1.0 Å off the site.", "At a charge of −2 it can rearrange, but the best such structure that was found misses being stable by 0.18 eV where it comes nearest: it has 4 As at 2.71 to 3.22 Å and 1 Al at 2.82 Å, where Al had 4 As at 2.45 Å, and lies 1.0 Å off the site, and one As atom has moved 1.1 Å away from the defect's site.", "The defect's own relaxation in DD-RSH-CAM gained 0.00 eV at +2, 0.00 eV at +1, 0.01 eV at 0, 0.02 eV at −1, 0.02 eV at −2, 0.02 eV at −3 and 0.02 eV at −4.", "At a charge of +2 the defect can capture an electron from the conduction-band bottom, which frees 1.02 eV. The atoms then move, by 2.0 amu^½ Å in mass-weighted distance, and give 0.22 eV to phonons, so the emission peaks at 0.81 eV. Of that relaxation, 0.03 eV is the correction for the cell's size, mostly for the ions' polarisation beyond it. The motion and its forces are only those within the cell. By the forces that set off that motion, the phonons' mean energy is 28 meV, and so the Huang–Rhys factor is 7.7. That makes the band 0.18 eV wide at half its height in the cold, and 0.26 eV at 300 K. The two states' parabolas cross 0.75 eV up, which is the classical barrier to capture without light. Any error in DD-RSH-CAM's gap passes into these energies. Stiff modes rule the phonons' mean energy, so the Huang–Rhys factor is a lower bound. This hybrid's light, as it's calculated here, wasn't checked against measurement.", "The level (0/−1) lies so near the conduction-band bottom that the charge −1 may not be stable."]}, "run_times": ["HSE06 single point, with a search for lower states, in our DFT code, 2 runs (48 atoms): 100 to 141 s each on 8 vCPUs (AMD EPYC, Intel Xeon).", "HSE06 relaxation, with a search for lower states, in our DFT code, 8 runs (48 atoms): 65 to 440 s each on 8 vCPUs (AMD EPYC, Intel Xeon).", "HSE06 band edges of the host in our DFT code (4 atoms): 5 s on 16 vCPUs (AMD EPYC).", "HSE06 relaxation of the host's own cell in our DFT code (4 atoms): 9 s on 8 vCPUs (AMD EPYC).", "HSE06 band edges of the host in our DFT code (4 atoms): 15 s on 8 vCPUs (Intel Xeon).", "DD-RSH-CAM single point, with a search for lower states, in our DFT code, 2 runs (48 atoms): 183 to 500 s each on 8 vCPUs (AMD EPYC, Intel Xeon).", "DD-RSH-CAM relaxation, with a search for lower states, in our DFT code, 8 runs (48 atoms): 120 to 690 s each on 8 vCPUs (AMD EPYC, Intel Xeon).", "DD-RSH-CAM band edges of the host in our DFT code (4 atoms): 6 s on 16 vCPUs (AMD EPYC).", "DD-RSH-CAM relaxation of the host's own cell in our DFT code (4 atoms): 11 s on 8 vCPUs (AMD EPYC).", "DD-RSH-CAM band edges of the host in our DFT code (4 atoms): 22 s on 8 vCPUs (Intel Xeon).", "HSE06 single point of a reference in our DFT code, 2 runs (1 to 2 atoms): 11 to 18 s each on 8 vCPUs (AMD EPYC).", "r²SCAN single point, with a search for lower states, in our DFT code, 4 runs (48 atoms): 27 to 103 s each on 8 vCPUs (AMD EPYC, Intel Xeon).", "r²SCAN single point of a reference in our DFT code, 2 runs (1 to 2 atoms): 2 to 5 s each on 8 vCPUs (AMD EPYC).", "G₀W₀ of the host in our DFT code (4 atoms): 7 s on 16 vCPUs (AMD EPYC).", "G₀W₀ of a doped supercell in our DFT code, 2 runs (48 atoms): 50 to 52 s each on 16 vCPUs (AMD EPYC)."]}